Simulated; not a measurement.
{"formula": "SnGe3", "space_group": "P-4m2", "property": "Raman spectrum", "method": {"name": "harmonic modes at Γ, from force constants by perturbation theory in r²SCAN", "program": "The DFT code, with our own scripts for the modes and their symmetries", "known_error": "In our tests on 8 metals, half of 23 measured Raman lines were met within 2.1%, but three were 13 to 15% off."}, "notes": ["Only a few kinds of bond are examined in naming a mode's motion, so it may also stretch others.", "The lines' areas aren't calculated.", "The k-points can move a metal's low modes far: in our tests a denser mesh raised one by half in one metal, and made a large imaginary one real in another.", "The values leave out spin–orbit coupling.", "The remaining notes are on the crystal's structure and ground state.", "r²SCAN puts grey tin, the reference for Sn, about 0.1 eV per atom too far below white tin, the metal (against the real difference in Mehl et al., arXiv:2010.07168). So a metal's formation energy can be about 0.1 eV too high for each Sn atom, as our fit to measured intermetallics also finds, with a wide scatter. That changes its energy above the hull only where elemental Sn is a competing phase."], "caution": "Some of these results are doubtful; see the notes after them.", "values": {"lines_allowed_by_symmetry": 6, "strongest_line_cm-1": null, "strongest_line_percent_of_area": null, "strongest_line_efficiency_1e-9_per_cm_per_sr": null, "total_efficiency_1e-9_per_cm_per_sr": null, "lines": [{"frequency_cm-1": 67, "symmetry": "E", "kinetic_energy_and_motion": "Ge 71%, Sn 29%"}, {"frequency_cm-1": 199, "symmetry": "B2", "kinetic_energy_and_motion": "Sn 57%, Ge 43%; stretches Sn–Ge"}, {"frequency_cm-1": 219, "symmetry": "A1", "kinetic_energy_and_motion": "Ge 100%"}, {"frequency_cm-1": 235, "symmetry": "E", "kinetic_energy_and_motion": "Ge 71%, Sn 29%; stretches Sn–Ge"}, {"frequency_cm-1": 261, "symmetry": "E", "kinetic_energy_and_motion": "Ge 93%; stretches Ge–Ge"}, {"frequency_cm-1": 264, "symmetry": "B2", "kinetic_energy_and_motion": "Ge 92%; stretches Ge–Ge"}], "optical_modes_by_where_symmetry_allows_them": {"Raman": "A1", "Raman and infrared": "2B2 + 3E"}}, "structure": {"cell": {"a": 4.17, "c": 5.929}, "sites": [["Sn", "1a", 0, 0, 0], ["Ge", "1c", 0.5, 0.5, 0.5], ["Ge", "2g", 0, 0.5, 0.2675]], "relaxed_in": "r²SCAN", "starting_structure": "an ordered model of a disordered alloy, made by putting other elements into a structure from the Materials Project or the Crystallography Open Database and relaxing it with the learned potential PET-OMat"}, "ground_state": {"method": "r²SCAN", "program": "dft", "energy_above_hull_meV_per_atom": 48, "magnetic_order": "none"}, "notes_on_the_results": {"notes": ["In r²SCAN the crystal has no gap, so any laser would be in resonance.", "A separate calculation of its harmonic spectrum, by frozen waves, found no imaginary mode at its own wavevectors.", "The remaining notes are on the crystal's structure and ground state.", "The ground state's bands, in r²SCAN, touch or overlap only slightly, and that functional can close a real gap."]}, "run_times": {"this_property": ["r²SCAN DFPT Γ-point phonons with their ground state (4 atoms, 1,936 k-points): 5.9 min on 16 vCPUs (AMD EPYC)."]}}